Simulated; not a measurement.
{"material": "amorphous SiO₂/largely crystalline HfO₂ with an oxide layer of 50% Pr and 50% W", "family": "dipole layers between amorphous silica and largely crystalline hafnia", "design": {"dopant": "Pr", "codopant": "W", "share": 50}, "added_cations_1e14_per_cm2": {"Pr": 3.63, "W": 3.63}, "method": "Learned potentials made this structure. NEP89 quenched the two films, and PET-MAD relaxed them, and then, with every mass set to 25 u, melted the middle of the stack at 5000 K, held it at 3200 K for 4.5 ps, cooled it to 1400 K in 9 ps and then to 100 K, and relaxed it. r²SCAN in our DFT code at 500 eV (PAW, Γ point, dipole correction) then relaxed it for up to 12 steps, towards 0.12 eV/Å. Atoms tagged 0 stayed where the potentials put them, and those tagged 2 moved as one body. The undoped stacks' and crystalline oxides' values were calculated beforehand in our DFT code, with the same PAW files. A threshold shift is the vacuum step of a blank, which is the same stack with a layer of HfO₂, less this stack's. The learned potential is poor for open 4f shells, so it melted La in place of Pr, and only the DFT relaxation tells the two apart. There Pr is trivalent, with its 4f electrons held in the core, so their levels are left out of the gap.", "check_against_measurements": "This method missed its check: for six elements, differences between mean shifts were 0.32 V off, where 0.25 was allowed and predicting no change gives 0.44. That supports a large change's direction, and not its size. The other quantities are unchecked. No measured shift was compared for Pr. No measured shift was compared for W.", "limits": "There is no silicon channel, gate metal or fixed charge, and the layer was put at the interface by hand. The potentials have no explicit long-range electrostatics. PET-MAD's energies favour large dipoles more than r²SCAN's do, so it probably exaggerates differences between layers. The slab's free faces can set its gap. The melt's height is fixed by an assumed volume for each oxide, which the added thickness mostly repeats.", "note": "This is one small glass. Its step scatters from glass to glass by 0.6 to 1.2 V, depending on the layer, so only the mean of many is a prediction. A state's shares are as our DFT code divides it among the atoms, and another division would give other shares.", "caution": "Some of these results are doubtful; see the notes after them.", "zero_of_the_shifts": "The blank only adds HfO₂ to HfO₂, which should shift nothing, yet its vacuum step lies 0.26 ± 0.05 V from that of the stack with no layer, for an unknown cause. So the zero of these shifts is unsure by about that much, and those from the blank were mostly more negative than the measured ones.", "threshold_shift_of_all_cells_V": {"mean": -0.408, "standard_error": 0.081, "cells": 127, "mean_from_the_stack_with_no_layer": -0.145}, "r2SCAN": {"vacuum_step_hafnia_less_silica_eV": -1.519, "slab_gap_eV": 3.045, "highest_filled_state_shares": {"O": 0.96, "Si": 0.03, "Hf": 0.0, "Pr": 0.02, "W": 0.0}, "lowest_empty_state_shares": {"O": 0.38, "Si": 0.03, "Hf": 0.0, "Pr": 0.01, "W": 0.57}, "threshold_shift_V": 0.15, "largest_force_left_eV_per_angstrom": 0.055, "dopants": {"Pr": {"effective_coordination_number": 5.75, "oxygen_bond_angstrom": 2.452, "share_of_its_oxygens_on_Si": 0.41, "share_of_its_oxygens_on_Hf": 0.59}, "W": {"effective_coordination_number": 4.76, "oxygen_bond_angstrom": 1.853, "share_of_its_oxygens_on_Si": 0.57, "share_of_its_oxygens_on_Hf": 0.24}}, "Si_O_Si_bridges": 39, "oxygens_on_one_Si": 19, "O_O_bonds": 0}, "structure_from_the_learned_potentials": {"cell_angstrom": [10.5, 10.5, 30.0], "elements": "O O Si O O O O Si Si O O Si O O O Si O O Si Si Si O O Si O O O Si O O Si Si O O O O O Si Si O O O Si Si O O Si O O Si O O O O O O O O O Si O Si Si O O O O Si Si O O Si Hf O O O Hf Hf O O O Hf O Hf O Hf Hf O O Hf Hf O O O O Hf O O O O Hf Hf O Hf Hf O O O O O O O O O Hf Hf Hf Hf O O O O O Hf O O Hf O O O O Hf O O O Hf Hf O O O Hf O O O O Pr Pr O O O O W W O O O O O O Pr O W O W O Pr O O O O", "tags": "10001011101011000110110111110011001110110101000100010101111001010000100011221212111121222222212221121212211211221112122212211111111212221122122111111111111111111111111111", "positions_angstrom": [[0.714, 1.436, 12.698], [0.514, 7.755, 7.991], [7.578, 5.099, 6.03], [5.448, 2.96, 7.384], [8.641, 0.964, 12.243], [6.96, 9.418, 5.812], [3.033, 4.552, 11.474], [6.477, 6.176, 14.539], [2.792, 0.446, 9.518], [1.35, 4.02, 5.445], [1.694, 6.752, 12.423], [0.034, 3.964, 6.43], [1.469, 1.157, 10.239], [6.121, 8.592, 11.634], [3.249, 5.728, 5.676], [6.077, 6.374, 8.283], [7.47, 6.648, 5.456], [6.725, 6.411, 9.801], [1.989, 0.763, 11.777], [3.808, 7.034, 6.44], [6.396, 3.332, 10.41], [7.735, 4.227, 10.304], [5.039, 7.69, 5.611], [0.622, 6.837, 17.498], [9.57, 6.144, 9.451], [3.037, 1.917, 12.542], [7.064, 1.887, 10.056], [6.001, 3.19, 15.219], [6.71, 7.757, 7.716], [0.316, 5.029, 7.621], [7.848, 0.689, 9.241], [4.936, 7.693, 12.265], [4.504, 6.445, 7.814], [2.979, 3.756, 7.517], [9.444, 2.926, 14.094], [3.408, 0.048, 10.961], [8.636, 6.129, 11.868], [4.164, 3.02, 8.341], [8.212, 5.806, 10.336], [0.259, 8.162, 14.141], [4.05, 3.232, 5.193], [1.78, 6.125, 9.73], [5.555, 2.891, 5.778], [9.749, 1.45, 13.276], [9.461, 0.794, 8.624], [3.743, 1.508, 8.749], [9.966, 0.881, 7.094], [6.619, 4.557, 14.61], [0.534, 10.145, 6.782], [2.902, 4.169, 5.925], [2.411, 9.718, 8.521], [5.693, 6.566, 13.178], [6.595, 4.036, 5.265], [0.412, 10.431, 16.992], [0.008, 2.388, 6.818], [8.272, 9.02, 13.311], [5.279, 3.379, 16.625], [4.008, 8.623, 13.248], [3.975, 6.977, 11.154], [0.559, 6.25, 8.632], [9.084, 4.483, 5.864], [8.824, 2.087, 15.419], [1.488, 8.949, 7.435], [4.992, 3.708, 9.593], [8.576, 0.774, 6.284], [6.12, 1.372, 5.602], [6.996, 5.216, 7.565], [7.029, 0.372, 6.538], [2.571, 6.137, 11.185], [2.605, 8.134, 6.549], [6.599, 0.377, 8.163], [6.583, 7.89, 6.092], [1.286, 4.22, 19.758], [2.607, 9.334, 21.201], [6.478, 5.536, 24.799], [1.559, 0.288, 22.993], [8.618, 3.907, 20.652], [2.67, 9.035, 23.275], [10.198, 2.929, 19.84], [9.336, 3.786, 22.795], [6.737, 9.344, 16.26], [3.412, 3.187, 17.314], [10.08, 5.408, 20.278], [5.1, 3.744, 20.641], [4.036, 2.038, 24.763], [5.794, 9.03, 18.046], [0.084, 0.284, 24.38], [4.089, 0.289, 22.799], [9.284, 2.038, 24.754], [2.673, 2.038, 23.284], [7.92, 5.535, 23.271], [9.283, 5.54, 24.75], [6.479, 9.031, 24.8], [1.952, 7.903, 17.462], [1.227, 2.036, 24.807], [5.334, 0.282, 24.384], [4.086, 3.785, 22.8], [9.516, 0.358, 19.766], [1.363, 5.766, 18.514], [6.805, 3.783, 22.992], [6.23, 7.339, 20.826], [5.333, 7.283, 24.378], [4.162, 8.937, 16.463], [5.334, 3.784, 24.385], [7.922, 2.035, 23.277], [6.845, 3.865, 19.788], [2.34, 5.314, 21.098], [1.556, 3.786, 22.994], [4.441, 7.242, 18.26], [1.473, 2.949, 18.026], [9.334, 7.284, 22.788], [6.806, 0.284, 22.99], [6.89, 0.076, 18.653], [7.111, 7.633, 19.064], [3.884, 0.363, 20.564], [0.081, 3.786, 24.383], [10.499, 1.458, 18.267], [2.67, 5.537, 23.277], [1.226, 5.538, 24.801], [9.338, 0.289, 22.792], [7.98, 8.88, 21.173], [4.084, 7.283, 22.793], [6.479, 2.032, 24.804], [0.647, 10.351, 20.891], [8.054, 2.027, 21.246], [7.833, 5.892, 21.176], [7.307, 0.287, 20.495], [5.481, 1.595, 20.702], [3.249, 5.229, 16.764], [3.308, 1.28, 16.603], [3.731, 3.583, 19.22], [0.081, 7.285, 24.375], [4.015, 10.064, 18.676], [1.553, 7.286, 22.983], [4.036, 9.034, 24.75], [7.92, 9.034, 23.269], [2.418, 10.067, 17.266], [6.152, 0.358, 12.923], [6.804, 7.285, 22.982], [1.228, 9.032, 24.8], [9.253, 7.311, 20.214], [9.285, 9.036, 24.745], [4.034, 5.538, 24.755], [2.573, 1.797, 21.19], [9.86, 7.545, 18.278], [9.905, 5.918, 13.683], [2.824, 7.262, 20.061], [9.338, 2.355, 16.887], [7.938, 6.788, 14.802], [0.063, 6.407, 16.071], [2.292, 9.77, 14.988], [3.784, 6.926, 16.509], [3.973, 3.457, 12.704], [5.423, 6.611, 15.748], [1.653, 9.721, 12.402], [2.744, 7.19, 15.008], [9.38, 0.658, 14.743], [5.007, 5.809, 20.677], [5.694, 3.482, 11.918], [4.906, 0.006, 14.844], [7.208, 2.097, 15.371], [1.976, 8.52, 13.745], [5.415, 9.19, 20.638], [7.404, 9.923, 12.102], [7.947, 9.95, 10.287], [8.947, 8.83, 15.847], [0.301, 8.451, 20.687], [1.628, 0.318, 19.196], [4.98, 2.429, 14.199], [3.51, 4.461, 14.016]]}, "structure_after_r2SCAN": {"cell_angstrom": [10.5, 10.5, 30.0], "elements": "O O Si O O O O Si Si O O Si O O O Si O O Si Si Si O O Si O O O Si O O Si Si O O O O O Si Si O O O Si Si O O Si O O Si O O O O O O O O O Si O Si Si O O O O Si Si O O Si Hf O O O Hf Hf O O O Hf O Hf O Hf Hf O O Hf Hf O O O O Hf O O O O Hf Hf O Hf Hf O O O O O O O O O Hf Hf Hf Hf O O O O O Hf O O Hf O O O O Hf O O O Hf Hf O O O Hf O O O O Pr Pr O O O O W W O O O O O O Pr O W O W O Pr O O O O", "tags": "10001011101011000110110111110011001110110101000100010101111001010000100011221212111121222222212221121212211211221112122212211111111212221122122111111111111111111111111111", "positions_angstrom": [[0.635, 1.367, 12.655], [0.514, 7.755, 7.991], [7.578, 5.099, 6.03], [5.448, 2.96, 7.384], [8.572, 0.91, 12.138], [6.96, 9.418, 5.812], [3.007, 4.451, 11.374], [6.41, 6.052, 14.478], [2.777, 0.451, 9.505], [1.35, 4.02, 5.445], [1.707, 6.693, 12.292], [0.034, 3.964, 6.43], [1.436, 1.154, 10.188], [6.078, 8.524, 11.526], [3.249, 5.728, 5.676], [6.077, 6.374, 8.283], [7.47, 6.648, 5.456], [6.713, 6.389, 9.794], [1.908, 0.707, 11.725], [3.808, 7.034, 6.44], [6.408, 3.308, 10.373], [7.741, 4.198, 10.23], [5.039, 7.69, 5.611], [0.52, 6.556, 17.24], [9.572, 6.145, 9.445], [2.93, 1.879, 12.502], [7.065, 1.853, 10.054], [5.892, 3.069, 15.131], [6.71, 7.757, 7.716], [0.316, 5.029, 7.621], [7.854, 0.669, 9.229], [4.913, 7.612, 12.175], [4.504, 6.445, 7.814], [2.979, 3.756, 7.517], [9.333, 2.869, 14.003], [3.348, 0.016, 10.953], [8.574, 6.076, 11.84], [4.164, 3.02, 8.341], [8.204, 5.784, 10.309], [0.168, 7.95, 14.054], [4.05, 3.232, 5.193], [1.81, 6.083, 9.661], [5.555, 2.891, 5.778], [9.656, 1.389, 13.184], [9.461, 0.794, 8.624], [3.743, 1.508, 8.749], [9.966, 0.881, 7.094], [6.54, 4.427, 14.52], [0.534, 10.145, 6.782], [2.902, 4.169, 5.925], [2.411, 9.718, 8.521], [5.677, 6.52, 13.117], [6.595, 4.036, 5.265], [0.221, 10.224, 16.769], [0.008, 2.388, 6.818], [8.195, 8.949, 13.244], [5.142, 3.244, 16.521], [3.923, 8.545, 13.09], [4.011, 6.853, 11.05], [0.559, 6.25, 8.632], [9.084, 4.483, 5.864], [8.69, 2.006, 15.307], [1.488, 8.949, 7.435], [4.998, 3.706, 9.581], [8.576, 0.774, 6.284], [6.12, 1.372, 5.602], [6.996, 5.216, 7.565], [7.029, 0.372, 6.538], [2.604, 6.039, 11.089], [2.605, 8.134, 6.549], [6.599, 0.377, 8.163], [6.583, 7.89, 6.092], [1.092, 3.975, 19.527], [2.367, 9.072, 20.926], [6.246, 5.276, 24.518], [1.328, 0.028, 22.712], [8.408, 3.646, 20.367], [2.438, 8.775, 22.994], [10.059, 2.637, 19.695], [9.104, 3.526, 22.514], [6.541, 9.242, 16.008], [3.232, 3.006, 17.071], [9.813, 5.137, 19.864], [4.896, 3.483, 20.396], [3.804, 1.778, 24.482], [5.597, 8.836, 17.79], [-0.148, 0.024, 24.099], [3.858, 0.028, 22.518], [9.053, 1.777, 24.473], [2.441, 1.777, 23.003], [7.688, 5.275, 22.99], [9.051, 5.28, 24.469], [6.248, 8.771, 24.518], [1.797, 7.676, 17.192], [0.995, 1.776, 24.526], [5.103, 0.022, 24.103], [3.855, 3.525, 22.519], [9.302, 0.091, 19.491], [1.255, 5.597, 18.362], [6.574, 3.523, 22.711], [6.031, 7.081, 20.54], [5.102, 7.023, 24.096], [4.012, 8.737, 16.263], [5.102, 3.524, 24.104], [7.69, 1.775, 22.996], [6.629, 3.602, 19.526], [2.13, 5.049, 20.872], [1.325, 3.526, 22.713], [4.268, 7.053, 18.085], [1.294, 2.748, 17.805], [9.102, 7.024, 22.507], [6.574, 0.024, 22.709], [6.676, -0.123, 18.41], [6.974, 7.393, 18.784], [3.636, 0.134, 20.303], [-0.15, 3.525, 24.102], [10.34, 1.246, 18.079], [2.438, 5.277, 22.996], [0.994, 5.278, 24.52], [9.106, 0.029, 22.511], [7.772, 8.618, 20.893], [3.852, 7.023, 22.512], [6.247, 1.772, 24.522], [0.385, 10.028, 20.615], [7.822, 1.772, 20.972], [7.619, 5.64, 20.885], [7.069, 0.037, 20.251], [5.25, 1.341, 20.449], [3.07, 5.044, 16.55], [3.142, 1.094, 16.361], [3.538, 3.354, 18.974], [-0.15, 7.025, 24.094], [3.825, 9.876, 18.421], [1.321, 7.026, 22.702], [3.805, 8.773, 24.469], [7.688, 8.774, 22.988], [2.249, 9.865, 17.018], [6.096, 0.29, 12.821], [6.572, 7.025, 22.701], [0.996, 8.772, 24.518], [8.993, 7.042, 19.792], [9.054, 8.776, 24.464], [3.803, 5.278, 24.474], [2.385, 1.599, 20.922], [9.681, 7.29, 17.855], [9.786, 5.67, 13.689], [2.655, 6.998, 19.842], [9.181, 2.254, 16.782], [7.885, 6.633, 14.768], [0.136, 5.885, 15.862], [2.177, 9.608, 14.802], [3.631, 6.735, 16.31], [3.96, 3.37, 12.621], [5.337, 6.439, 15.677], [1.502, 9.628, 12.266], [2.687, 7.026, 14.776], [9.262, 0.592, 14.631], [4.798, 5.557, 20.428], [5.693, 3.437, 11.879], [4.712, -0.138, 14.659], [7.088, 1.974, 15.261], [1.845, 8.358, 13.541], [5.217, 8.936, 20.356], [7.34, 9.85, 12.016], [7.927, 9.884, 10.216], [8.794, 8.782, 15.643], [0.068, 8.141, 20.304], [1.433, 0.09, 18.976], [4.88, 2.308, 14.099], [3.562, 4.435, 13.903]]}, "notes_on_the_results": {"known_limit": "Where our DFT code holds a lanthanide's 4f shell in the core, it uses pslibrary's PAW files with an added f projector. That projector was set by agreement with VASP, so a repeat in VASP isn't wholly independent. "}, "run_times": ["melt and quench of 2 cells with the learned potential PET-MAD, 64 runs (170 atoms): 2,576 to 5,684 s each on 4 vCPUs (AMD EPYC, Intel Xeon).", "r²SCAN relaxation in our DFT code, 128 runs (170 atoms): 158 to 1,750 s each on 16 vCPUs (AMD EPYC, Intel Xeon).", "HSE06 single point in our DFT code, 4 runs (170 atoms): 580 to 999 s each on 16 vCPUs (AMD EPYC, Intel Xeon)."]}